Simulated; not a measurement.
{"formula": "NaAgHfTe3", "space_group": "P2_1/m", "property": "electric field gradients and quadrupole couplings", "method": {"name": "r²SCAN+rVV10", "program": "dft", "known_error": "In our tests on 74 crystals, 83 quadrupole couplings of various elements lay typically 10% from the measured ones, and within 25% four times in five, though small ones can be far off."}, "notes": ["The gradients are for atoms at rest. Vzz is the tensor's principal value of largest size. A coupling is the size of eQVzz/h, for the isotope's tabulated quadrupole moment Q (Stone, IAEA, INDC(NDS)-0833, 2021). A site's number counts its element's sites in the structure's order.", "Spin–orbit coupling is left out, which can move the gradients at and beside Hf and Te. In our tests it moved some heavy elements' by next to nothing, and Bi's in Bi₂Se₃ by over half.", "The remaining notes are on the crystal's structure and ground state.", "The ground state's two gaps alone don't show whether spin–orbit coupling has inverted the bands.", "r²SCAN+rVV10 puts Cu's and Ag's filled d levels too high, so such a compound's gap is typically 0.6 to 1.1 eV too narrow, and can close.", "With spin–orbit coupling a gap in r²SCAN+rVV10 is usually too narrow, unless the bands are inverted, so it needn't be nearer the real one than the gap without."], "structure": {"cell": {"a": 8.22, "b": 4.128, "c": 10.222, "beta": 106.13}, "sites": [["Na", "2e", 0.2412, 0.25, 0.2899], ["Ag", "2e", 0.0777, 0.25, 0.5945], ["Hf", "2e", 0.6906, 0.25, 0.1744], ["Te", "2e", 0.0796, 0.25, 0.8631], ["Te", "2e", 0.572, 0.25, 0.8683], ["Te", "2e", 0.7116, 0.25, 0.4553]], "relaxed_in": "r²SCAN+rVV10", "starting_structure": "a calculated one from the Alexandria database"}, "values": {"sites": {"Na": {"Vzz_1e21_V_per_m2": 0.34, "asymmetry": 0.27, "Vzz_axis": "at 68° to its shortest bond (to Te)", "isotope": "23Na", "quadrupole_coupling_size_MHz": 0.866, "highest_NQR_line_MHz": 0.438}, "Ag": {"Vzz_1e21_V_per_m2": 1.54, "asymmetry": 0.48}, "Hf": {"Vzz_1e21_V_per_m2": -8.79, "asymmetry": 0.36, "isotope": "177Hf", "quadrupole_coupling_size_MHz": 716, "highest_NQR_line_MHz": 151}, "Te1": {"Vzz_1e21_V_per_m2": 14.3, "asymmetry": 0.54}, "Te2": {"Vzz_1e21_V_per_m2": -5.89, "asymmetry": 0.41}, "Te3": {"Vzz_1e21_V_per_m2": 21.1, "asymmetry": 0.37}}}, "ground_state": {"method": "r²SCAN+rVV10", "program": "dft", "energy_above_hull_meV_per_atom": 0, "magnetic_order": "none"}, "run_times": {"this_property": ["r²SCAN+rVV10 single point with electric field gradients (12 atoms, 120 k-points): 13 s on 16 vCPUs (Intel Xeon)."]}}